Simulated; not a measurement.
{"formula": "Rb2PbMgCl6", "space_group": "Fm-3m", "property": "Bader charges", "method": {"name": "r²SCAN+rVV10, with Bader's analysis of the density", "program": "our DFT code", "known_error": "In our tests on over 100 crystals, our DFT code's and VASP's mean charges of an element differed by 0.01 e in the median, and by about 0.3 e at most, in perchlorates, where our DFT code's match a calculation with all the electrons."}, "notes": ["A Bader charge is not an oxidation state: in a salt it's usually smaller, and in an alloy it also counts how the atoms share the space.", "Our own script averages the atoms' charges, and gives any maximum of the density on a bond between two like atoms of a non-metal or metalloid to those atoms.", "The values leave out spin–orbit coupling.", "The remaining notes are on the crystal's structure and ground state.", "Without spin–orbit coupling, the gap in r²SCAN+rVV10 of a halide of Tl or Pb is typically about 10% too narrow.", "With spin–orbit coupling a gap in r²SCAN+rVV10 is usually too narrow, so it needn't be nearer the real one than the gap without."], "structure": {"cell": {"a": 10.564}, "sites": [["Rb", "8c", 0.25, 0.25, 0.25], ["Pb", "4a", 0, 0, 0], ["Mg", "4b", 0.5, 0.5, 0.5], ["Cl", "24e", 0.2658, 0, 0]], "relaxed_in": "r²SCAN+rVV10", "starting_structure": "a calculated one from the Alexandria database"}, "values": {"mean_charges_e": {"Rb": 0.9, "Pb": 1.34, "Mg": 1.74, "Cl": -0.81}, "mean_basin_volumes_Å3": {"Rb": 31.2, "Pb": 22.3, "Mg": 5.4, "Cl": 34.1}}, "ground_state": {"method": "r²SCAN+rVV10", "program": "our DFT code", "energy_above_hull_meV_per_atom": 47, "magnetic_order": "none"}, "run_times": {"this_property": ["Our DFT code, r²SCAN+rVV10 single point with Bader charges (10 atoms, 5×5×5 k-mesh): 25 s on 4 vCPUs (Intel Xeon)."]}}